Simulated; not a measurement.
{"formula": "Sr2ZnAsP", "space_group": "Cmc2_1", "property": "electric field gradients and quadrupole couplings", "method": {"name": "r²SCAN+rVV10", "program": "dft", "known_error": "In our tests on 74 crystals, 83 quadrupole couplings of various elements lay typically 10% from the measured ones, and within 25% four times in five, though small ones can be far off."}, "notes": ["The gradients are for atoms at rest. Vzz is the tensor's principal value of largest size. A coupling is the size of eQVzz/h, for the isotope's tabulated quadrupole moment Q (Stone, IAEA, INDC(NDS)-0833, 2021). A site's number counts its element's sites in the structure's order."], "caution": "Some of these results are doubtful; see the notes after them.", "values": {"sites": {"Sr1": {"Vzz_1e21_V_per_m2": 3.9, "asymmetry": 0.03, "isotope": "87Sr", "quadrupole_coupling_size_MHz": 28.7, "highest_NQR_line_MHz": 4.79}, "Sr2": {"Vzz_1e21_V_per_m2": 5.21, "asymmetry": 0.34, "isotope": "87Sr", "quadrupole_coupling_size_MHz": 38.4, "highest_NQR_line_MHz": 6.34}, "Zn": {"Vzz_1e21_V_per_m2": 3.94, "asymmetry": 0.42, "isotope": "67Zn", "quadrupole_coupling_size_MHz": 11.6, "highest_NQR_line_MHz": 3.37}, "As": {"Vzz_1e21_V_per_m2": -11.1, "asymmetry": 0.65, "Vzz_axis": "at 86° to its shortest bond (to Zn)", "isotope": "75As", "quadrupole_coupling_size_MHz": 83.6, "highest_NQR_line_MHz": 44.6}, "P": {"Vzz_1e21_V_per_m2": 5.8, "asymmetry": 0.9}}}, "structure": {"cell": {"a": 4.272, "b": 16.475, "c": 7.34}, "sites": [["Sr", "4a", 0, 0.0316, 0], ["Sr", "4a", 0, 0.2026, 0.3164], ["Zn", "4a", 0, 0.4063, 0.1376], ["As", "4a", 0, 0.1667, 0.7267], ["P", "4a", 0, 0.4394, 0.7967]], "relaxed_in": "r²SCAN+rVV10", "starting_structure": "a calculated one from the Open Quantum Materials Database"}, "ground_state": {"method": "r²SCAN+rVV10", "program": "dft", "energy_above_hull_meV_per_atom": 9, "magnetic_order": "none"}, "notes_on_the_results": {"notes": ["By Löwdin's projections, As's p orbital along the axis of Vzz holds 1.47 electrons, and the two across it 1.39 each on average. These counts move charge from anions to cations, so they compare only between sites with like neighbours, and to about 0.03 electron. In our tests an imbalance of under 0.2 electron followed the gradient poorly.", "Where the asymmetry is near 1, Vzz's sign and axis say little.", "The remaining notes are on the crystal's structure and ground state.", "Another structure of this formula, one from OQMD in space group Cmc2_1 too but with its atoms arranged differently, lies 9 meV per atom below the crystal.", "At its size, the gap in r²SCAN+rVV10 is typically 20 to 40% too narrow, by our tests, and can be under half the real one."]}, "run_times": {"this_property": ["r²SCAN+rVV10 single point with electric field gradients (10 atoms, 160 k-points): 28 s on 4 vCPUs (AMD EPYC).", "r²SCAN+rVV10 single point (10 atoms, 160 k-points): 37 s on 4 vCPUs (AMD EPYC).", "Together these used 4.3 vCPU-minutes."]}}